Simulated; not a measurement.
{"formula": "Y3AlS6", "space_group": "Cmc2_1", "property": "band gap under pressure", "method": {"name": "r²SCAN, from cells of slightly less and more volume with the shape and atoms relaxed, at 0 K", "program": "dft", "known_error": "In our tests of r²SCAN on nine mostly stiff crystals without moments, the gap's dE/d ln V was on average 1.0 eV from the measured one and its dE/dP 7 meV per GPa, though a soft crystal's error per GPa can be many times that."}, "notes": ["The remaining notes are on the crystal's structure and ground state.", "The gap in r²SCAN is typically 20 to 30% too narrow, by our tests."], "caution": "Some of these results are doubtful; see the notes after them.", "structure": {"cell": {"a": 10.691, "b": 13.279, "c": 6.44}, "sites": [["Y", "4a", 0, 0.0988, 0], ["Y", "8b", 0.1846, 0.3997, 0.0864], ["Al", "4a", 0, 0.2995, 0.6271], ["S", "4a", 0, 0.2837, 0.2795], ["S", "4a", 0, 0.4575, 0.7654], ["S", "8b", 0.1627, 0.0296, 0.2924], ["S", "8b", 0.1635, 0.2333, 0.7988]], "relaxed_in": "r²SCAN", "starting_structure": "a calculated one from the Alexandria database"}, "values": {"gap_slope_with_pressure_meV_per_GPa": null, "gap_slope_with_log_volume_eV": null, "least_direct_gap_slope_with_log_volume_eV": 1.2, "hydrostatic_bulk_modulus_GPa": 69.4}, "ground_state": {"method": "r²SCAN", "program": "dft", "energy_above_hull_meV_per_atom": 0, "band_gap_eV": 2.64, "magnetic_order": "none"}, "notes_on_the_results": {"notes": ["With 2% less and more volume (steps of 0.02 in ln V), and the shape and atoms relaxed, the pressure changes by +1.45 and −1.33 GPa, which is a bulk modulus of 69.4 GPa. Each 1% of volume changes a by 0.29%, b by 0.42% and c by 0.29%.", "The r²SCAN gap changes by −40 meV when squeezed and by +25 meV when stretched. Those make no single slope, as the top of the valence bands moves to another k-point when squeezed. The squeezed side alone gives a dE/d ln V of 1.98 eV and the stretched side 1.27, and neither counts as a result.", "The least direct gap changes by −23 meV when squeezed and by +25 meV when stretched, so its dE/d ln V is 1.20 eV and its dE/dP is −17.3 meV per GPa."]}, "run_times": {"this_property": ["r²SCAN relaxation in a fixed cell, 6 runs (20 atoms, 90 k-points): from 21 s (3 steps) to 40 s (5 steps) on 16 vCPUs (AMD EPYC), summing to 3.0 min.", "r²SCAN single point with band energies, 3 runs (20 atoms, 24 k-points): from 11 s (bands at 25 k-points) to 11 s (bands at 26 k-points) on 16 vCPUs (AMD EPYC), summing to 33 s.", "Together these used 58 vCPU-minutes."]}}